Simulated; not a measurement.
{"material": "amorphous Pr₀.₇Ba₀.₃O₀.₈₂N₀.₃₅ on GaN", "family": "amorphous insulators on GaN and silicon carbide", "design": {"channel": "GaN", "host": "Pr", "guest": "Ba", "share": 0.3, "nitrogen": 0.3}, "what": "one periodic stack of amorphous Pr₀.₇Ba₀.₃O₀.₈₂N₀.₃₅ and GaN(0001), with two interfaces", "formula": "Ba14Ga120Pr33H18N139O44", "method": "Quenched from the melt with the learned potential PET-MAD, and partly relaxed in r²SCAN (our DFT code) with the channel's inner planes held. The barriers use this stack's line-up, HSE06 edges for the channel, and dielectric-dependent PBE0 edges for the vibrating glass. The channel is two mirrored halves, whose backs are capped with hydrogen and face each other across a gap.", "check_against_measurements": {"summary": "Barriers for holes were compared with 18 photoemission values from three groups, mostly of simple oxides on GaN. A change of insulator within one group's values was 0.63 eV off, against 1.03 eV for predicting no change, but among the metal oxides alone it was hardly better than predicting no change. Barriers for electrons failed the same check (1.6 eV off, no better than no change), and oxynitrides, the interface's own dipole and the other properties are unchecked.", "properties": {"barrier for holes": {"bar": "missed, with an error in a change of 0.63 eV, where 0.5 was allowed and predicting no change gives 1.03", "least_change_taken_as_resolved": "0.65 eV"}}, "failed": {"barrier for electrons": "an error in a change of 1.63 eV, against a bar of 0.50 and 1.60 for predicting no change"}}, "known_limit": "Against 12 measured cases on GaN and SiC, ten of this method's conduction edges were within about 0.8 eV, as often high as low. MgO's was about 3 eV too low, and that of an oxide of Al and Ti 1.5 eV too high. So a change in the barrier for electrons between insulators was no better than predicting none. Where our DFT code holds a lanthanide's 4f shell in the core, it uses pslibrary's PAW files with an added f projector. That projector was set by agreement with VASP, so a repeat in VASP isn't wholly independent.", "caveats": ["The learned potential treated Pr as La. DFT has Pr with its 4f shell in the core, so the edges leave out any 4f levels.", "By our own rule, a cell is partly crystallised if its cations' strongest Bragg peak is over half a perfect crystal's. Glassy ones have 0.15 to 0.4 of it, and some lie between.", "The hybrid's gaps of these glasses can miss those of real films by about 2 eV either way. Silica's is 9.9 eV against a measured 8.9 (Afanas'ev and Stesmans, 2000), and MgO's barriers on GaN are 2.3 eV for holes and 0.1 for electrons, against a measured 1.2 and 2.8 (Supardan and colleagues, 2019)."], "quench_ps": 13.8, "partly_crystallised": false, "strongest_bragg_peak_of_the_cations": 0.421, "barriers_ev": {"electrons": 0.092, "holes": -0.748}, "r2scan_gap_at_one_k_point_ev": 1.345, "largest_force_left_ev_angstrom": 0.073, "structure_from_learned_potential": {"lattice_angstrom": [[9.567, 5.524, 0.0], [-9.567, 5.524, 0.0], [0.0, 0.0, 53.345]], "sites_fractional": [["Ga", 0.9818, 0.4654, 0.5256], ["Ga", 0.1684, 0.8243, 0.5278], ["Ga", 0.9948, 0.9997, 0.5298], ["Ga", 0.1762, 0.3319, 0.5262], ["Ga", 0.3234, 0.6579, 0.5152], ["Ga", 0.3311, 0.1598, 0.5273], ["Ga", 0.5073, 0.5326, 0.5282], ["Ga", 0.6564, 0.8526, 0.5261], ["Ga", 0.511, 0.9951, 0.526], ["Ga", 0.6616, 0.3414, 0.5287], ["Ga", 0.8372, 0.6732, 0.5276], ["Ga", 0.8421, 0.1815, 0.5262], ["N", 0.1509, 0.6507, 0.5147], ["N", 0.3382, 0.9943, 0.5158], ["N", 0.1657, 0.1597, 0.5149], ["N", 0.3351, 0.4974, 0.5122], ["N", 0.488, 0.8258, 0.5102], ["N", 0.495, 0.3432, 0.5169], ["N", 0.6761, 0.686, 0.5147], ["N", 0.8335, 0.0079, 0.5147], ["N", 0.666, 0.1747, 0.5148], ["N", 0.8316, 0.5009, 0.5154], ["N", 0.0066, 0.837, 0.5158], ["N", 0.0136, 0.3286, 0.5109], ["Ga", 0.1611, 0.6652, 0.4764], ["Ga", 0.3343, 0.9995, 0.4782], ["Ga", 0.1657, 0.1648, 0.4781], ["Ga", 0.3335, 0.4956, 0.4757], ["Ga", 0.5018, 0.8351, 0.4747], ["Ga", 0.4993, 0.3347, 0.4788], ["Ga", 0.6681, 0.6692, 0.4779], ["Ga", 0.8348, 0.0017, 0.478], ["Ga", 0.6672, 0.1687, 0.4778], ["Ga", 0.8321, 0.5, 0.478], ["Ga", 0.0005, 0.8347, 0.4785], ["Ga", 0.0018, 0.3325, 0.4759], ["N", 0.0, 0.5, 0.4653], ["N", 0.1667, 0.8333, 0.4653], ["N", 0.0, 0.0, 0.4653], ["N", 0.1667, 0.3333, 0.4653], ["N", 0.3333, 0.6667, 0.4653], ["N", 0.3333, 0.1667, 0.4653], ["N", 0.5, 0.5, 0.4653], ["N", 0.6667, 0.8333, 0.4653], ["N", 0.5, 0.0, 0.4653], ["N", 0.6667, 0.3333, 0.4653], ["N", 0.8333, 0.6667, 0.4653], ["N", 0.8333, 0.1667, 0.4653], ["Ga", 0.0, 0.5, 0.4286], ["Ga", 0.1667, 0.8333, 0.4286], ["Ga", 0.0, 0.0, 0.4286], ["Ga", 0.1667, 0.3333, 0.4286], ["Ga", 0.3333, 0.6667, 0.4286], ["Ga", 0.3333, 0.1667, 0.4286], ["Ga", 0.5, 0.5, 0.4286], ["Ga", 0.6667, 0.8333, 0.4286], ["Ga", 0.5, 0.0, 0.4286], ["Ga", 0.6667, 0.3333, 0.4286], ["Ga", 0.8333, 0.6667, 0.4286], ["Ga", 0.8333, 0.1667, 0.4286], ["N", 0.1667, 0.6667, 0.4166], ["N", 0.3333, 1.0, 0.4166], ["N", 0.1667, 0.1667, 0.4166], ["N", 0.3333, 0.5, 0.4166], ["N", 0.5, 0.8333, 0.4166], ["N", 0.5, 0.3333, 0.4166], ["N", 0.6667, 0.6667, 0.4166], ["N", 0.8333, 1.0, 0.4166], ["N", 0.6667, 0.1667, 0.4166], ["N", 0.8333, 0.5, 0.4166], ["N", 0.0, 0.8333, 0.4166], ["N", 1.0, 0.3333, 0.4166], ["Ga", 0.1667, 0.6667, 0.3799], ["Ga", 0.3333, 1.0, 0.3799], ["Ga", 0.1667, 0.1667, 0.3799], ["Ga", 0.3333, 0.5, 0.3799], ["Ga", 0.5, 0.8333, 0.3799], ["Ga", 0.5, 0.3333, 0.3799], ["Ga", 0.6667, 0.6667, 0.3799], ["Ga", 0.8333, 1.0, 0.3799], ["Ga", 0.6667, 0.1667, 0.3799], ["Ga", 0.8333, 0.5, 0.3799], ["Ga", 0.0, 0.8333, 0.3799], ["Ga", 1.0, 0.3333, 0.3799], ["N", 0.0, 0.5, 0.3679], ["N", 0.1667, 0.8333, 0.3679], ["N", 0.0, 0.0, 0.3679], ["N", 0.1667, 0.3333, 0.3679], ["N", 0.3333, 0.6667, 0.3679], ["N", 0.3333, 0.1667, 0.3679], ["N", 0.5, 0.5, 0.3679], ["N", 0.6667, 0.8333, 0.3679], ["N", 0.5, 0.0, 0.3679], ["N", 0.6667, 0.3333, 0.3679], ["N", 0.8333, 0.6667, 0.3679], ["N", 0.8333, 0.1667, 0.3679], ["Ga", 0.0, 0.5, 0.3312], ["Ga", 0.1667, 0.8333, 0.3312], ["Ga", 0.0, 0.0, 0.3312], ["Ga", 0.1667, 0.3333, 0.3312], ["Ga", 0.3333, 0.6667, 0.3312], ["Ga", 0.3333, 0.1667, 0.3312], ["Ga", 0.5, 0.5, 0.3312], ["Ga", 0.6667, 0.8333, 0.3312], ["Ga", 0.5, 0.0, 0.3312], ["Ga", 0.6667, 0.3333, 0.3312], ["Ga", 0.8333, 0.6667, 0.3312], ["Ga", 0.8333, 0.1667, 0.3312], ["N", 0.1667, 0.6667, 0.3192], ["N", 0.3333, 1.0, 0.3192], ["N", 0.1667, 0.1667, 0.3192], ["N", 0.3333, 0.5, 0.3192], ["N", 0.5, 0.8333, 0.3192], ["N", 0.5, 0.3333, 0.3192], ["N", 0.6667, 0.6667, 0.3192], ["N", 0.8333, 1.0, 0.3192], ["N", 0.6667, 0.1667, 0.3192], ["N", 0.8333, 0.5, 0.3192], ["N", 0.0, 0.8333, 0.3192], ["N", 1.0, 0.3333, 0.3192], ["H", 0.3333, 1.0, 0.3001], ["H", 0.1667, 0.1667, 0.3001], ["H", 0.3333, 0.5, 0.3001], ["H", 0.5, 0.8333, 0.3001], ["H", 0.6667, 0.6667, 0.3001], ["H", 0.6667, 0.1667, 0.3001], ["H", 0.8333, 0.5, 0.3001], ["H", 0.0, 0.8333, 0.3001], ["H", 1.0, 0.3333, 0.3001], ["Ga", 0.0048, 0.4925, 0.9985], ["Ga", 0.1702, 0.8457, 0.9993], ["Ga", 0.0037, 0.0081, 0.9975], ["Ga", 0.1928, 0.3432, 0.9975], ["Ga", 0.3312, 0.6718, 0.9979], ["Ga", 0.3368, 0.1703, 0.011], ["Ga", 0.4797, 0.4872, 0.9982], ["Ga", 0.6683, 0.8262, 0.9982], ["Ga", 0.5034, 0.0002, 0.0102], ["Ga", 0.6461, 0.3163, 0.0011], ["Ga", 0.8409, 0.6591, 0.9966], ["Ga", 0.8344, 0.1661, 0.996], ["N", 0.1643, 0.6719, 0.0103], ["N", 0.3362, 0.0011, 0.0148], ["N", 0.1683, 0.1683, 0.0131], ["N", 0.3345, 0.5142, 0.0135], ["N", 0.5023, 0.8318, 0.0115], ["N", 0.4998, 0.3395, 0.015], ["N", 0.6641, 0.655, 0.009], ["N", 0.8309, 0.9977, 0.0103], ["N", 0.6711, 0.1662, 0.0135], ["N", 0.8286, 0.4851, 0.0102], ["N", 0.9997, 0.8375, 0.0109], ["N", 0.0101, 0.3275, 0.0099], ["Ga", 0.1662, 0.6666, 0.0477], ["Ga", 0.331, 0.9973, 0.0516], ["Ga", 0.1621, 0.1669, 0.0497], ["Ga", 0.333, 0.5011, 0.049], ["Ga", 0.5002, 0.8282, 0.0493], ["Ga", 0.5035, 0.338, 0.0509], ["Ga", 0.6668, 0.6643, 0.047], ["Ga", 0.8328, 0.9999, 0.0473], ["Ga", 0.6716, 0.1703, 0.05], ["Ga", 0.834, 0.4994, 0.0476], ["Ga", 0.9989, 0.8339, 0.0477], ["Ga", 0.0018, 0.3324, 0.0472], ["N", 0.0, 0.5, 0.0607], ["N", 0.1667, 0.8333, 0.0607], ["N", 0.0, 0.0, 0.0607], ["N", 0.1667, 0.3333, 0.0607], ["N", 0.3333, 0.6667, 0.0607], ["N", 0.3333, 0.1667, 0.0607], ["N", 0.5, 0.5, 0.0607], ["N", 0.6667, 0.8333, 0.0607], ["N", 0.5, 0.0, 0.0607], ["N", 0.6667, 0.3333, 0.0607], ["N", 0.8333, 0.6667, 0.0607], ["N", 0.8333, 0.1667, 0.0607], ["Ga", 0.0, 0.5, 0.0974], ["Ga", 0.1667, 0.8333, 0.0974], ["Ga", 0.0, 0.0, 0.0974], ["Ga", 0.1667, 0.3333, 0.0974], ["Ga", 0.3333, 0.6667, 0.0974], ["Ga", 0.3333, 0.1667, 0.0974], ["Ga", 0.5, 0.5, 0.0974], ["Ga", 0.6667, 0.8333, 0.0974], ["Ga", 0.5, 0.0, 0.0974], ["Ga", 0.6667, 0.3333, 0.0974], ["Ga", 0.8333, 0.6667, 0.0974], ["Ga", 0.8333, 0.1667, 0.0974], ["N", 0.1667, 0.6667, 0.1094], ["N", 0.3333, 1.0, 0.1094], ["N", 0.1667, 0.1667, 0.1094], ["N", 0.3333, 0.5, 0.1094], ["N", 0.5, 0.8333, 0.1094], ["N", 0.5, 0.3333, 0.1094], ["N", 0.6667, 0.6667, 0.1094], ["N", 0.8333, 1.0, 0.1094], ["N", 0.6667, 0.1667, 0.1094], ["N", 0.8333, 0.5, 0.1094], ["N", 0.0, 0.8333, 0.1094], ["N", 1.0, 0.3333, 0.1094], ["Ga", 0.1667, 0.6667, 0.1461], ["Ga", 0.3333, 1.0, 0.1461], ["Ga", 0.1667, 0.1667, 0.1461], ["Ga", 0.3333, 0.5, 0.1461], ["Ga", 0.5, 0.8333, 0.1461], ["Ga", 0.5, 0.3333, 0.1461], ["Ga", 0.6667, 0.6667, 0.1461], ["Ga", 0.8333, 1.0, 0.1461], ["Ga", 0.6667, 0.1667, 0.1461], ["Ga", 0.8333, 0.5, 0.1461], ["Ga", 0.0, 0.8333, 0.1461], ["Ga", 1.0, 0.3333, 0.1461], ["N", 0.0, 0.5, 0.1581], ["N", 0.1667, 0.8333, 0.1581], ["N", 0.0, 0.0, 0.1581], ["N", 0.1667, 0.3333, 0.1581], ["N", 0.3333, 0.6667, 0.1581], ["N", 0.3333, 0.1667, 0.1581], ["N", 0.5, 0.5, 0.1581], ["N", 0.6667, 0.8333, 0.1581], ["N", 0.5, 0.0, 0.1581], ["N", 0.6667, 0.3333, 0.1581], ["N", 0.8333, 0.6667, 0.1581], ["N", 0.8333, 0.1667, 0.1581], ["Ga", 0.0, 0.5, 0.1947], ["Ga", 0.1667, 0.8333, 0.1947], ["Ga", 0.0, 0.0, 0.1947], ["Ga", 0.1667, 0.3333, 0.1947], ["Ga", 0.3333, 0.6667, 0.1947], ["Ga", 0.3333, 0.1667, 0.1947], ["Ga", 0.5, 0.5, 0.1947], ["Ga", 0.6667, 0.8333, 0.1947], ["Ga", 0.5, 0.0, 0.1947], ["Ga", 0.6667, 0.3333, 0.1947], ["Ga", 0.8333, 0.6667, 0.1947], ["Ga", 0.8333, 0.1667, 0.1947], ["N", 0.1667, 0.6667, 0.2067], ["N", 0.3333, 1.0, 0.2067], ["N", 0.1667, 0.1667, 0.2067], ["N", 0.3333, 0.5, 0.2067], ["N", 0.5, 0.8333, 0.2067], ["N", 0.5, 0.3333, 0.2067], ["N", 0.6667, 0.6667, 0.2067], ["N", 0.8333, 1.0, 0.2067], ["N", 0.6667, 0.1667, 0.2067], ["N", 0.8333, 0.5, 0.2067], ["N", 0.0, 0.8333, 0.2067], ["N", 1.0, 0.3333, 0.2067], ["H", 0.3333, 1.0, 0.2259], ["H", 0.1667, 0.1667, 0.2259], ["H", 0.3333, 0.5, 0.2259], ["H", 0.5, 0.8333, 0.2259], ["H", 0.6667, 0.6667, 0.2259], ["H", 0.6667, 0.1667, 0.2259], ["H", 0.8333, 0.5, 0.2259], ["H", 0.0, 0.8333, 0.2259], ["H", 1.0, 0.3333, 0.2259], ["Ba", 0.5139, 0.3869, 0.6992], ["O", 0.2156, 0.3492, 0.5607], ["Pr", 0.0518, 0.3645, 0.7649], ["O", 0.999, 0.711, 0.6244], ["O", 0.4438, 0.5474, 0.8103], ["Ba", 0.2565, 0.1089, 0.7624], ["Pr", 0.1155, 0.6993, 0.945], ["N", 0.0393, 0.0611, 0.9631], ["O", 0.3415, 0.701, 0.9632], ["O", 0.121, 0.5548, 0.6745], ["O", 0.5971, 0.9407, 0.7998], ["O", 0.0502, 0.261, 0.7235], ["Pr", 0.7623, 0.2404, 0.8848], ["O", 0.9181, 0.9286, 0.7981], ["O", 0.7196, 0.7166, 0.622], ["Pr", 0.9977, 0.2131, 0.9402], ["Pr", 0.3863, 0.7408, 0.5756], ["O", 0.9892, 0.6532, 0.8024], ["O", 0.6892, 0.6344, 0.7693], ["O", 0.4778, 0.325, 0.7451], ["O", 0.2312, 0.9111, 0.9664], ["O", 0.4558, 0.3991, 0.621], ["Pr", 0.4726, 0.6271, 0.9397], ["Pr", 0.1977, 0.7493, 0.6422], ["N", 0.6805, 0.3494, 0.7999], ["Pr", 0.6804, 0.1668, 0.5772], ["O", 0.32, 0.9722, 0.6221], ["Pr", 0.7095, 0.4331, 0.7613], ["O", 0.6141, 0.0259, 0.8618], ["O", 0.7017, 0.93, 0.7316], ["O", 0.6407, 0.3482, 0.5643], ["Ba", 0.2008, 0.3171, 0.8247], ["Pr", 0.8815, 0.4304, 0.822], ["Pr", 0.4748, 0.6347, 0.6314], ["O", 0.1146, 0.9316, 0.6694], ["Ba", 0.5199, 0.1153, 0.8198], ["O", 0.039, 0.8088, 0.9136], ["Pr", 0.2308, 0.4805, 0.7037], ["N", 0.8753, 0.0194, 0.6764], ["O", 0.0983, 0.0949, 0.6191], ["Ba", 0.8053, 0.1649, 0.7103], ["N", 0.51, 0.6069, 0.5621], ["Ba", 0.0365, 0.2999, 0.6473], ["N", 0.935, 0.4882, 0.7442], ["N", 0.8065, 0.1786, 0.9612], ["Ba", 0.5508, 0.9936, 0.9483], ["O", 0.9601, 0.7925, 0.8584], ["O", 0.5632, 0.2527, 0.969], ["Ba", 0.7174, 0.4896, 0.639], ["Ba", 0.9758, 0.6777, 0.7007], ["Ba", 0.6006, 0.029, 0.6406], ["N", 0.8281, 0.2056, 0.6114], ["Pr", 0.8456, 0.8622, 0.7586], ["O", 0.2982, 0.0636, 0.8609], ["Pr", 0.7347, 0.7951, 0.5801], ["O", 0.8862, 0.0212, 0.9101], ["N", 0.2868, 0.7821, 0.8472], ["O", 0.4634, 0.5828, 0.7158], ["N", 0.3417, 0.3889, 0.9696], ["Ba", 0.7248, 0.6391, 0.8195], ["O", 0.5544, 0.1563, 0.9066], ["Pr", 0.0168, 0.2067, 0.584], ["Pr", 0.3945, 0.9266, 0.881], ["Pr", 0.8587, 0.6163, 0.8881], ["O", 0.8899, 0.4435, 0.9117], ["Pr", 0.6833, 0.85, 0.8862], ["O", 0.2276, 0.3088, 0.7776], ["Pr", 0.9309, 0.8919, 0.6434], ["N", 0.2513, 0.2961, 0.6797], ["O", 0.6599, 0.797, 0.8442], ["N", 0.5999, 0.9457, 0.5544], ["Pr", 0.326, 0.1727, 0.6445], ["O", 0.5434, 0.2391, 0.6604], ["N", 0.7415, 0.3995, 0.8617], ["O", 0.0224, 0.4782, 0.9639], ["O", 0.6498, 0.8022, 0.9631], ["N", 0.8925, 0.6539, 0.9627], ["Pr", 0.8333, 0.038, 0.8226], ["Pr", 0.4526, 0.7489, 0.8243], ["Pr", 0.7871, 0.397, 0.9502], ["N", 0.6779, 0.6634, 0.9099], ["Pr", 0.4278, 0.5116, 0.7656], ["O", 0.8402, 0.6774, 0.5625], ["Pr", 0.0823, 0.0808, 0.6999], ["O", 0.505, 0.7787, 0.6646], ["N", 0.9718, 0.9972, 0.5655], ["Pr", 0.2891, 0.154, 0.9521], ["Pr", 0.1563, 0.9592, 0.5857], ["O", 0.3228, 0.1383, 0.5626], ["N", 0.0378, 0.8809, 0.7364], ["O", 0.4822, 0.8068, 0.9099], ["Ba", 0.467, 0.3042, 0.8845], ["Pr", 0.1009, 0.7042, 0.764], ["O", 0.0084, 0.1133, 0.8533], ["Pr", 0.6537, 0.78, 0.6949], ["N", 0.2634, 0.6069, 0.7604], ["Ba", 0.9445, 0.5512, 0.582], ["O", 0.1877, 0.7924, 0.5624], ["Pr", 0.1427, 0.8492, 0.8282], ["N", 0.8968, 0.3169, 0.5553], ["O", 0.7427, 0.6358, 0.68], ["N", 0.9637, 0.2834, 0.8076], ["O", 0.5491, 0.827, 0.6057], ["Ba", 0.4791, 0.8826, 0.7584], ["O", 0.2644, 0.6256, 0.6147], ["Pr", 0.866, 0.8294, 0.9416], ["Pr", 0.439, 0.3747, 0.5773], ["Pr", 0.0781, 0.0153, 0.8832], ["O", 0.2861, 0.9304, 0.7889], ["O", 0.2462, 0.1915, 0.9131]]}, "structure_after_r2scan": {"lattice_angstrom": [[9.567, 5.524, 0.0], [-9.567, 5.524, 0.0], [0.0, 0.0, 53.345]], "sites_fractional": [["Ga", 0.9803, 0.4649, 0.5258], ["Ga", 0.169, 0.825, 0.528], ["Ga", 0.9925, 0.9977, 0.53], ["Ga", 0.1746, 0.3308, 0.5264], ["Ga", 0.3233, 0.6576, 0.516], ["Ga", 0.3287, 0.1591, 0.5276], ["Ga", 0.5063, 0.5325, 0.5283], ["Ga", 0.6562, 0.8543, 0.5266], ["Ga", 0.5102, 0.9954, 0.5264], ["Ga", 0.6583, 0.34, 0.5288], ["Ga", 0.8362, 0.6715, 0.5279], ["Ga", 0.8413, 0.1819, 0.5258], ["N", 0.1509, 0.6507, 0.5148], ["N", 0.3375, 0.9948, 0.5157], ["N", 0.1637, 0.1588, 0.5149], ["N", 0.3337, 0.4969, 0.5123], ["N", 0.4873, 0.8256, 0.5104], ["N", 0.493, 0.3427, 0.5168], ["N", 0.6759, 0.6865, 0.515], ["N", 0.8323, 0.0081, 0.5146], ["N", 0.665, 0.1745, 0.5146], ["N", 0.8296, 0.4991, 0.5153], ["N", 0.006, 0.8356, 0.5159], ["N", 0.0136, 0.3291, 0.5108], ["Ga", 0.1611, 0.665, 0.4768], ["Ga", 0.3344, 0.9998, 0.4784], ["Ga", 0.1653, 0.1647, 0.4783], ["Ga", 0.3333, 0.4958, 0.476], ["Ga", 0.5014, 0.8348, 0.475], ["Ga", 0.4988, 0.3347, 0.479], ["Ga", 0.6683, 0.6696, 0.4782], ["Ga", 0.8345, 0.0017, 0.4781], ["Ga", 0.6668, 0.1687, 0.4779], ["Ga", 0.8317, 0.4997, 0.4781], ["Ga", 0.0005, 0.8346, 0.4787], ["Ga", 0.0019, 0.3326, 0.4759], ["N", 0.0, 0.5, 0.4653], ["N", 0.1667, 0.8333, 0.4653], ["N", 0.0, 0.0, 0.4653], ["N", 0.1667, 0.3333, 0.4653], ["N", 0.3333, 0.6667, 0.4653], ["N", 0.3333, 0.1667, 0.4653], ["N", 0.5, 0.5, 0.4653], ["N", 0.6667, 0.8333, 0.4653], ["N", 0.5, 0.0, 0.4653], ["N", 0.6667, 0.3333, 0.4653], ["N", 0.8333, 0.6667, 0.4653], ["N", 0.8333, 0.1667, 0.4653], ["Ga", 0.0, 0.5, 0.4286], ["Ga", 0.1667, 0.8333, 0.4286], ["Ga", 0.0, 0.0, 0.4286], ["Ga", 0.1667, 0.3333, 0.4286], ["Ga", 0.3333, 0.6667, 0.4286], ["Ga", 0.3333, 0.1667, 0.4286], ["Ga", 0.5, 0.5, 0.4286], ["Ga", 0.6667, 0.8333, 0.4286], ["Ga", 0.5, 0.0, 0.4286], ["Ga", 0.6667, 0.3333, 0.4286], ["Ga", 0.8333, 0.6667, 0.4286], ["Ga", 0.8333, 0.1667, 0.4286], ["N", 0.1667, 0.6667, 0.4166], ["N", 0.3333, 1.0, 0.4166], ["N", 0.1667, 0.1667, 0.4166], ["N", 0.3333, 0.5, 0.4166], ["N", 0.5, 0.8333, 0.4166], ["N", 0.5, 0.3333, 0.4166], ["N", 0.6667, 0.6667, 0.4166], ["N", 0.8333, 1.0, 0.4166], ["N", 0.6667, 0.1667, 0.4166], ["N", 0.8333, 0.5, 0.4166], ["N", 0.0, 0.8333, 0.4166], ["N", 1.0, 0.3333, 0.4166], ["Ga", 0.1667, 0.6667, 0.3799], ["Ga", 0.3333, 1.0, 0.3799], ["Ga", 0.1667, 0.1667, 0.3799], ["Ga", 0.3333, 0.5, 0.3799], ["Ga", 0.5, 0.8333, 0.3799], ["Ga", 0.5, 0.3333, 0.3799], ["Ga", 0.6667, 0.6667, 0.3799], ["Ga", 0.8333, 1.0, 0.3799], ["Ga", 0.6667, 0.1667, 0.3799], ["Ga", 0.8333, 0.5, 0.3799], ["Ga", 0.0, 0.8333, 0.3799], ["Ga", 1.0, 0.3333, 0.3799], ["N", 0.0, 0.5, 0.3679], ["N", 0.1667, 0.8333, 0.3679], ["N", 0.0, 0.0, 0.3679], ["N", 0.1667, 0.3333, 0.3679], ["N", 0.3333, 0.6667, 0.3679], ["N", 0.3333, 0.1667, 0.3679], ["N", 0.5, 0.5, 0.3679], ["N", 0.6667, 0.8333, 0.3679], ["N", 0.5, 0.0, 0.3679], ["N", 0.6667, 0.3333, 0.3679], ["N", 0.8333, 0.6667, 0.3679], ["N", 0.8333, 0.1667, 0.3679], ["Ga", 0.0, 0.5, 0.3312], ["Ga", 0.1667, 0.8333, 0.3312], ["Ga", 0.0, 0.0, 0.3312], ["Ga", 0.1667, 0.3333, 0.3312], ["Ga", 0.3333, 0.6667, 0.3312], ["Ga", 0.3333, 0.1667, 0.3312], ["Ga", 0.5, 0.5, 0.3312], ["Ga", 0.6667, 0.8333, 0.3312], ["Ga", 0.5, 0.0, 0.3312], ["Ga", 0.6667, 0.3333, 0.3312], ["Ga", 0.8333, 0.6667, 0.3312], ["Ga", 0.8333, 0.1667, 0.3312], ["N", 0.1667, 0.6667, 0.3192], ["N", 0.3333, 1.0, 0.3192], ["N", 0.1667, 0.1667, 0.3192], ["N", 0.3333, 0.5, 0.3192], ["N", 0.5, 0.8333, 0.3192], ["N", 0.5, 0.3333, 0.3192], ["N", 0.6667, 0.6667, 0.3192], ["N", 0.8333, 1.0, 0.3192], ["N", 0.6667, 0.1667, 0.3192], ["N", 0.8333, 0.5, 0.3192], ["N", 0.0, 0.8333, 0.3192], ["N", 1.0, 0.3333, 0.3192], ["H", 0.3333, 1.0, 0.3001], ["H", 0.1667, 0.1667, 0.3001], ["H", 0.3333, 0.5, 0.3001], ["H", 0.5, 0.8333, 0.3001], ["H", 0.6667, 0.6667, 0.3001], ["H", 0.6667, 0.1667, 0.3001], ["H", 0.8333, 0.5, 0.3001], ["H", 0.0, 0.8333, 0.3001], ["H", 1.0, 0.3333, 0.3001], ["Ga", 0.0036, 0.4914, 0.9981], ["Ga", 0.17, 0.8446, 0.9985], ["Ga", 0.0049, 0.0093, 0.9975], ["Ga", 0.1935, 0.3435, 0.9974], ["Ga", 0.3304, 0.6716, 0.9969], ["Ga", 0.3387, 0.1729, 0.0093], ["Ga", 0.4794, 0.4868, 0.9979], ["Ga", 0.6697, 0.827, 0.9979], ["Ga", 0.5034, 0.0014, 0.0095], ["Ga", 0.6482, 0.3194, 0.001], ["Ga", 0.8408, 0.6579, 0.9958], ["Ga", 0.8343, 0.1666, 0.9961], ["N", 0.1642, 0.6715, 0.0101], ["N", 0.3359, 0.0024, 0.0142], ["N", 0.1695, 0.1691, 0.0132], ["N", 0.3354, 0.5155, 0.0133], ["N", 0.5026, 0.8326, 0.0111], ["N", 0.5009, 0.3407, 0.015], ["N", 0.6647, 0.6556, 0.0089], ["N", 0.8317, 0.9982, 0.0104], ["N", 0.6711, 0.1671, 0.0134], ["N", 0.8296, 0.4859, 0.0103], ["N", 0.0001, 0.8369, 0.0106], ["N", 0.0101, 0.3278, 0.0101], ["Ga", 0.1661, 0.6665, 0.0473], ["Ga", 0.3308, 0.9978, 0.051], ["Ga", 0.163, 0.167, 0.0495], ["Ga", 0.3331, 0.5015, 0.0486], ["Ga", 0.5002, 0.8283, 0.0488], ["Ga", 0.503, 0.3377, 0.0506], ["Ga", 0.6667, 0.6639, 0.0466], ["Ga", 0.8329, 0.0, 0.0472], ["Ga", 0.6714, 0.1701, 0.0497], ["Ga", 0.8341, 0.4994, 0.0474], ["Ga", 0.9989, 0.8337, 0.0473], ["Ga", 0.002, 0.3324, 0.047], ["N", 0.0, 0.5, 0.0607], ["N", 0.1667, 0.8333, 0.0607], ["N", 0.0, 0.0, 0.0607], ["N", 0.1667, 0.3333, 0.0607], ["N", 0.3333, 0.6667, 0.0607], ["N", 0.3333, 0.1667, 0.0607], ["N", 0.5, 0.5, 0.0607], ["N", 0.6667, 0.8333, 0.0607], ["N", 0.5, 0.0, 0.0607], ["N", 0.6667, 0.3333, 0.0607], ["N", 0.8333, 0.6667, 0.0607], ["N", 0.8333, 0.1667, 0.0607], ["Ga", 0.0, 0.5, 0.0974], ["Ga", 0.1667, 0.8333, 0.0974], ["Ga", 0.0, 0.0, 0.0974], ["Ga", 0.1667, 0.3333, 0.0974], ["Ga", 0.3333, 0.6667, 0.0974], ["Ga", 0.3333, 0.1667, 0.0974], ["Ga", 0.5, 0.5, 0.0974], ["Ga", 0.6667, 0.8333, 0.0974], ["Ga", 0.5, 0.0, 0.0974], ["Ga", 0.6667, 0.3333, 0.0974], ["Ga", 0.8333, 0.6667, 0.0974], ["Ga", 0.8333, 0.1667, 0.0974], ["N", 0.1667, 0.6667, 0.1094], ["N", 0.3333, 1.0, 0.1094], ["N", 0.1667, 0.1667, 0.1094], ["N", 0.3333, 0.5, 0.1094], ["N", 0.5, 0.8333, 0.1094], ["N", 0.5, 0.3333, 0.1094], ["N", 0.6667, 0.6667, 0.1094], ["N", 0.8333, 1.0, 0.1094], ["N", 0.6667, 0.1667, 0.1094], ["N", 0.8333, 0.5, 0.1094], ["N", 0.0, 0.8333, 0.1094], ["N", 1.0, 0.3333, 0.1094], ["Ga", 0.1667, 0.6667, 0.1461], ["Ga", 0.3333, 1.0, 0.1461], ["Ga", 0.1667, 0.1667, 0.1461], ["Ga", 0.3333, 0.5, 0.1461], ["Ga", 0.5, 0.8333, 0.1461], ["Ga", 0.5, 0.3333, 0.1461], ["Ga", 0.6667, 0.6667, 0.1461], ["Ga", 0.8333, 1.0, 0.1461], ["Ga", 0.6667, 0.1667, 0.1461], ["Ga", 0.8333, 0.5, 0.1461], ["Ga", 0.0, 0.8333, 0.1461], ["Ga", 1.0, 0.3333, 0.1461], ["N", 0.0, 0.5, 0.1581], ["N", 0.1667, 0.8333, 0.1581], ["N", 0.0, 0.0, 0.1581], ["N", 0.1667, 0.3333, 0.1581], ["N", 0.3333, 0.6667, 0.1581], ["N", 0.3333, 0.1667, 0.1581], ["N", 0.5, 0.5, 0.1581], ["N", 0.6667, 0.8333, 0.1581], ["N", 0.5, 0.0, 0.1581], ["N", 0.6667, 0.3333, 0.1581], ["N", 0.8333, 0.6667, 0.1581], ["N", 0.8333, 0.1667, 0.1581], ["Ga", 0.0, 0.5, 0.1947], ["Ga", 0.1667, 0.8333, 0.1947], ["Ga", 0.0, 0.0, 0.1947], ["Ga", 0.1667, 0.3333, 0.1947], ["Ga", 0.3333, 0.6667, 0.1947], ["Ga", 0.3333, 0.1667, 0.1947], ["Ga", 0.5, 0.5, 0.1947], ["Ga", 0.6667, 0.8333, 0.1947], ["Ga", 0.5, 0.0, 0.1947], ["Ga", 0.6667, 0.3333, 0.1947], ["Ga", 0.8333, 0.6667, 0.1947], ["Ga", 0.8333, 0.1667, 0.1947], ["N", 0.1667, 0.6667, 0.2067], ["N", 0.3333, 1.0, 0.2067], ["N", 0.1667, 0.1667, 0.2067], ["N", 0.3333, 0.5, 0.2067], ["N", 0.5, 0.8333, 0.2067], ["N", 0.5, 0.3333, 0.2067], ["N", 0.6667, 0.6667, 0.2067], ["N", 0.8333, 1.0, 0.2067], ["N", 0.6667, 0.1667, 0.2067], ["N", 0.8333, 0.5, 0.2067], ["N", 0.0, 0.8333, 0.2067], ["N", 1.0, 0.3333, 0.2067], ["H", 0.3333, 1.0, 0.2259], ["H", 0.1667, 0.1667, 0.2259], ["H", 0.3333, 0.5, 0.2259], ["H", 0.5, 0.8333, 0.2259], ["H", 0.6667, 0.6667, 0.2259], ["H", 0.6667, 0.1667, 0.2259], ["H", 0.8333, 0.5, 0.2259], ["H", 0.0, 0.8333, 0.2259], ["H", 1.0, 0.3333, 0.2259], ["Ba", 0.5087, 0.3842, 0.7007], ["O", 0.2103, 0.3457, 0.5608], ["Pr", 0.0518, 0.3771, 0.7645], ["O", 0.0201, 0.7427, 0.6197], ["O", 0.4657, 0.5864, 0.8082], ["Ba", 0.2334, 0.1154, 0.7673], ["Pr", 0.1058, 0.6887, 0.9436], ["N", 0.0415, 0.0617, 0.9632], ["O", 0.3391, 0.6984, 0.9625], ["O", 0.1213, 0.5635, 0.6732], ["O", 0.6176, 0.9707, 0.8002], ["O", 0.053, 0.2572, 0.7244], ["Pr", 0.7904, 0.267, 0.8854], ["O", 0.9392, 0.9627, 0.7922], ["O", 0.724, 0.7227, 0.6224], ["Pr", 0.9975, 0.2119, 0.9409], ["Pr", 0.3895, 0.7427, 0.5762], ["O", 0.0019, 0.6718, 0.8038], ["O", 0.6931, 0.6425, 0.7666], ["O", 0.4613, 0.3246, 0.7467], ["O", 0.2277, 0.9071, 0.9656], ["O", 0.4472, 0.4047, 0.6206], ["Pr", 0.4868, 0.6416, 0.9382], ["Pr", 0.2018, 0.7726, 0.6428], ["N", 0.676, 0.3748, 0.801], ["Pr", 0.6903, 0.1744, 0.5772], ["O", 0.33, 0.9853, 0.6205], ["Pr", 0.6959, 0.4341, 0.761], ["O", 0.6199, 0.0402, 0.8659], ["O", 0.6937, 0.9289, 0.731], ["O", 0.6311, 0.3426, 0.5641], ["Ba", 0.2064, 0.3712, 0.8263], ["Pr", 0.8805, 0.448, 0.8215], ["Pr", 0.4801, 0.6459, 0.6322], ["O", 0.1309, 0.94, 0.6666], ["Ba", 0.533, 0.1367, 0.8212], ["O", 0.0439, 0.8181, 0.914], ["Pr", 0.2262, 0.4726, 0.7034], ["N", 0.8753, 0.9965, 0.679], ["O", 0.1051, 0.102, 0.6174], ["Ba", 0.8135, 0.158, 0.7084], ["N", 0.505, 0.6054, 0.5619], ["Ba", 0.0802, 0.3632, 0.642], ["N", 0.929, 0.4996, 0.7446], ["N", 0.8023, 0.175, 0.9615], ["Ba", 0.5489, 0.9997, 0.9484], ["O", 0.9824, 0.8091, 0.8583], ["O", 0.5605, 0.2525, 0.9696], ["Ba", 0.7085, 0.4877, 0.6397], ["Ba", 0.9667, 0.6656, 0.7021], ["Ba", 0.6021, 0.0389, 0.6401], ["N", 0.8379, 0.2183, 0.6119], ["Pr", 0.844, 0.8681, 0.7552], ["O", 0.3112, 0.0637, 0.8618], ["Pr", 0.7326, 0.7881, 0.5806], ["O", 0.9009, 0.0354, 0.9091], ["N", 0.3038, 0.7787, 0.849], ["O", 0.456, 0.5774, 0.7153], ["N", 0.339, 0.381, 0.9703], ["Ba", 0.7397, 0.6603, 0.8171], ["O", 0.6159, 0.22, 0.9133], ["Pr", 0.0156, 0.1958, 0.5843], ["Pr", 0.3968, 0.9238, 0.8815], ["Pr", 0.8682, 0.6324, 0.8878], ["O", 0.9243, 0.4783, 0.9122], ["Pr", 0.6982, 0.8748, 0.8869], ["O", 0.23, 0.3333, 0.7801], ["Pr", 0.9352, 0.9056, 0.6431], ["N", 0.2521, 0.302, 0.6776], ["O", 0.6954, 0.8311, 0.8445], ["N", 0.5996, 0.9481, 0.5545], ["Pr", 0.3222, 0.1826, 0.6447], ["O", 0.5445, 0.2459, 0.6595], ["N", 0.753, 0.4117, 0.8623], ["O", 0.017, 0.4718, 0.9639], ["O", 0.6584, 0.8067, 0.963], ["N", 0.885, 0.6473, 0.9619], ["Pr", 0.8603, 0.0606, 0.8203], ["Pr", 0.4891, 0.7828, 0.8258], ["Pr", 0.7806, 0.3871, 0.9478], ["N", 0.6902, 0.6793, 0.909], ["Pr", 0.4255, 0.5242, 0.7651], ["O", 0.8363, 0.6679, 0.5625], ["Pr", 0.0877, 0.0737, 0.6997], ["O", 0.5109, 0.7919, 0.6646], ["N", 0.9597, 0.9869, 0.5653], ["Pr", 0.2879, 0.1511, 0.9517], ["Pr", 0.1586, 0.955, 0.5874], ["O", 0.3157, 0.1374, 0.5624], ["N", 0.0419, 0.8869, 0.7341], ["O", 0.4926, 0.8171, 0.911], ["Ba", 0.4869, 0.3121, 0.8856], ["Pr", 0.0961, 0.7111, 0.7639], ["O", 0.0354, 0.141, 0.8518], ["Pr", 0.6492, 0.777, 0.6951], ["N", 0.2575, 0.6165, 0.7589], ["Ba", 0.9542, 0.5558, 0.5829], ["O", 0.1913, 0.7922, 0.5623], ["Pr", 0.1659, 0.8537, 0.8293], ["N", 0.8971, 0.3169, 0.5547], ["O", 0.7295, 0.6241, 0.6805], ["N", 0.9642, 0.3035, 0.8076], ["O", 0.5536, 0.8326, 0.6058], ["Ba", 0.4769, 0.8975, 0.7604], ["O", 0.2624, 0.6257, 0.616], ["Pr", 0.8746, 0.8333, 0.9409], ["Pr", 0.433, 0.3717, 0.5777], ["Pr", 0.0924, 0.0272, 0.8817], ["O", 0.3013, 0.9489, 0.7908], ["O", 0.2604, 0.1909, 0.9121]]}, "definitions": "The barrier for holes is the channel's valence edge less the insulator's, and that for electrons is the insulator's conduction edge less the channel's. By our own rule, the glass's valence edge passes over one filled level for every 20 anions, which in oxides usually puts it 0.2 to 0.7 eV under the highest, and with nitrogen can put it further. Its conduction edge passes over up to as many empty levels that are spread over fewer than ten atoms.", "run_times": ["r²SCAN and HSE06 on the channel's crystal in our DFT code (4 atoms): 11 s on 16 vCPUs (Intel Xeon).", "melt, quench and vibrations of the glass with PET-MAD, 6 runs (87 atoms): 2,075 to 2,627 s each on 4 vCPUs (AMD EPYC).", "r²SCAN relaxation of the glass in our DFT code, 6 runs (87 atoms): 172 to 889 s each on 16 vCPUs (AMD EPYC).", "levels of the glass in our DFT code, once with HSE06 and twice with dielectric-dependent PBE0, 6 runs (87 atoms): 322 to 869 s each on 16 vCPUs (AMD EPYC, Intel Xeon).", "melt and quench of the insulator on the channel with PET-MAD, 10 runs (278 atoms): 1,157 to 2,460 s each on 16 vCPUs (AMD EPYC).", "r²SCAN relaxation of the stack in our DFT code, 10 runs (368 atoms): 766 to 3,175 s each on 16 vCPUs (AMD EPYC, Intel Xeon)."]}